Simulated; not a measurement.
{"formula": "Ag7Zn", "space_group": "Fm-3m", "property": "orbital make-up of the electronic states", "method": {"name": "r²SCAN, with Löwdin's projections of the states", "program": "our DFT code", "known_error": "In our tests on 61 crystals, our DFT code and VASP agreed within 0.05 eV on a centre and 1 point on a share nine times in ten, but another choice of orbitals often changes a share by 10 to 60% of itself, and typically moves a centre by 0.1 eV, or by 0.3 for an early metal's d and 0.7 for a metal's p."}, "notes": ["Our DFT code projects the states on free atoms' orbitals, made orthogonal by Löwdin's method, and our own script averages over energy, so counts and shares are approximate.", "A shell's centre is the mean energy of the middle 80% of its filled states, over all its element's atoms, and its marks are the means around their 10% and 90% points. Its count includes its share of the bonds, so a formally empty shell has one too.", "In our tests against measurement (in arXiv:1505.05245 and arXiv:2007.11150), r²SCAN put the d states of Zn and Cd 1.6 to 3.2 eV too high.", "Energies are from the Fermi level, and states are counted down to −12 eV, or −17 for Zn 3d. A shell may have gaps between its marks, so its centre is a mean and needn't be a level. Weight in a distant band can pull a mark far out, and the centre too.", "Densities of states are of both spins, and are converged to about 5%, except beside narrow peaks and in dips. Those at the Fermi level are averaged over about 0.1 eV, so beside a steep edge they take in its tail."], "caution": "Some of these results are doubtful; see the notes after them.", "values": {"filled_shells": {"Ag 4d": {"electrons_per_atom": 9.9, "centre_eV": -4.89, "lower_mark_eV": -6.3, "upper_mark_eV": -3.5}, "Zn 3d": {"electrons_per_atom": 10.0, "centre_eV": -7.62, "lower_mark_eV": -7.7, "upper_mark_eV": -7.1}}, "states_at_the_fermi_level_per_eV_per_atom": 0.29, "mean_states_per_eV_per_atom_in_ranges_from_the_fermi_level": {"−1.5 to 0 eV": 0.24, "−0.3 to 0 eV": 0.26, "0 to 0.3 eV": 0.3, "0 to 1.5 eV": 0.26}, "shares_at_the_fermi_level_percent": {"Ag 4d": 13, "the rest": 87}, "states_at_the_fermi_level_per_eV_per_atom_of_its_element": {"Ag 4d": 0.044, "Zn 3d": 0.004}}, "structure": {"cell": {"a": 8.147}, "sites": [["Ag", "4a", 0, 0, 0], ["Ag", "24d", 0, 0.25, 0.25], ["Zn", "4b", 0.5, 0.5, 0.5]], "relaxed_in": "r²SCAN", "starting_structure": "a calculated one from the Alexandria database"}, "ground_state": {"method": "r²SCAN", "program": "our DFT code", "energy_above_hull_meV_per_atom": 12, "magnetic_order": "none"}, "notes_on_the_results": {"notes": ["Within 1.5 eV of the Fermi level the density of states, per eV and atom and averaged over about 0.1 eV, is highest (0.32) at +0.15 eV. Within 1.5 eV of the Fermi level it is lowest (0.20) at −1.05 eV.", "The rest of the states lies in shells that aren't named, such as most elements' outer s, or in no orbital, as between the atoms. At the Fermi level it is so large that the named shells are a poor description. Most metals' empty p shells aren't projected on, so their neighbours' counts and shares take in part of that weight."]}, "run_times": {"this_property": ["Our DFT code, r²SCAN single point with density of states (8 atoms, 8×8×8 k-mesh, 14×14×14 k-mesh for the density of states): 22 s on 4 vCPUs (AMD EPYC)."]}}